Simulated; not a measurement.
{"series": "The size of Sn on a site of Ta in metals", "what_changes": "the host", "about": "These values are gathered from the members' own records, and the series may have further members that aren't given here. A pair of members is compared in the methods that have both. The methods disagree on it if two put it in opposite orders, each by more than any stated margin, and it's otherwise too close to tell if one is within that margin. Signs are counted likewise. A percentage is null where the mean size is within the margin. Agreement between methods doesn't show that they're right.", "quantities": [{"quantity": "the relaxation volume, in Å³", "methods_and_checks": ["Plane-wave PAW DFT, from supercells' stresses, with each method on its own lattice. On about 4×4×4 k-points the main method (PBEsol, or RPBE in Fe, Co and Ni) missed 63 measured volumes of solutes and vacancies in elemental metals by just over 25% of their mean size on average, with every clear sign right, which narrowly fails a mark that was set beforehand. It was worst in iron and for both vacancies that were checked, whose contractions came out about twice the measured ones. No compound was checked. The series' departures from straight lines depend on the k-mesh, and are unsure."], "members": [{"member": "WC-type TaN", "PBEsol": 4.5, "r²SCAN": 4.5, "RPBE": 5.2}, {"member": "rock-salt TaC", "PBEsol": 4.2, "r²SCAN": 4.2, "RPBE": 4.7}], "agreement": {"margin": 0.7, "all methods": {"on_each_member's_sign": {"agree": 2, "disagree": 0}, "on_each_pair's_order": {"agree": 0, "disagree": 0, "too_close_to_tell": 1}}, "r²SCAN against PBEsol": {"on_each_member's_sign": {"agree": 2, "disagree": 0}, "on_each_pair's_order": {"agree": 0, "disagree": 0, "too_close_to_tell": 1}, "mean_difference": 0.0, "mean_absolute_difference_as_percent_of_the_mean_size": 0.0, "mean_absolute_difference_in_changes_between_members_as_percent_of_their_mean_size": null}, "RPBE against PBEsol": {"on_each_member's_sign": {"agree": 2, "disagree": 0}, "on_each_pair's_order": {"agree": 0, "disagree": 0, "too_close_to_tell": 1}, "mean_difference": 0.6, "mean_absolute_difference_as_percent_of_the_mean_size": 13.8, "mean_absolute_difference_in_changes_between_members_as_percent_of_their_mean_size": null}}}]}